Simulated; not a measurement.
{"formula": "Na3CuTi2S6", "space_group": "C2/m", "property": "relaxed structure and formation energy", "method": {"name": "r²SCAN", "program": "dft", "known_error": "On compounds other than oxides and halides in our tests, it missed measured formation enthalpies by 0.06 eV per atom and volumes by 1.6% on average. Its competing phases and elements may have used any of our builds. Put on one zero, their energies agreed within 0.13 meV per atom in nine of ten, but about one magnetic run in fifty ended in another state."}, "notes": ["A learned potential took the relaxation's first steps, and DFT finished it. No distortion of lower symmetry was looked for, except any that an order of spins or orbitals brings, so the crystal may be unstable against one.", "The hull is built from a list of measured and predicted phases of these elements, in the same method. Most of those were relaxed by a learned potential and then loosely by DFT, which in a few left the potential's cell as it was.", "In our tests the cohesive energies of 22 transition metals missed by 0.4 eV per atom on average, and a compound carries its elements' errors in proportion.", "A label such as Na1 counts that element's sites, in the structure's order.", "The formation energy is relative to bcc Na, fcc Cu, ω-Ti (lower in r²SCAN than its usual form) and orthorhombic S₈.", "Our list of phases has no other structure of this formula, so none was compared.", "r²SCAN puts Cu's and Ag's filled d levels too high, so such a compound's gap is typically 0.6 to 1.1 eV too narrow, and can close."], "caution": "Some of these results are doubtful; see the notes after them.", "structure": {"cell": {"a": 6.251, "b": 10.856, "c": 6.805, "beta": 107.82}, "sites": [["Na", "2a", 0, 0, 0], ["Na", "4g", 0, 0.3384, 0], ["Cu", "2d", 0, 0.5, 0.5], ["Ti", "4h", 0, 0.168, 0.5], ["S", "4i", 0.2247, 0, 0.7063], ["S", "8j", 0.2424, 0.3271, 0.7086]], "relaxed_in": "r²SCAN", "before_relaxation": {"source": "a calculated one from the Alexandria database", "space_group": "C2/m", "cell": {"a": 6.277, "b": 10.898, "c": 6.864, "beta": 107.74}, "sites": [["Na", "2a", 0, 0, 0], ["Na", "4g", 0, 0.3378, 0], ["Cu", "2d", 0, 0.5, 0.5], ["Ti", "4h", 0, 0.168, 0.5], ["S", "4i", 0.2247, 0, 0.705], ["S", "8j", 0.2415, 0.3276, 0.7068]]}}, "values": {"formation_energy_eV_per_atom": -1.318, "energy_above_hull_meV_per_atom": 57, "cohesive_energy_eV_per_atom": 4.17, "band_gap_eV": 0.49, "gap_is_direct": true, "least_direct_gap_eV": 0.49, "density_g_per_cm3": 3.18, "volume_Å3_per_atom": 18.32, "magnetic_order": "none", "dimensions_of_bonding": 3, "is_polar": false, "nearest_neighbours_Å": {"Ti–S": 2.45, "Cu–S": 2.53, "Na–S": 2.77}, "neighbours": {"Na1": "6 S (2 at 2.77 and 4 at 2.84 Å) [NaS₆ octahedron, angles 79 to 101°]", "Na2": "6 S (2 at 2.79, 2 at 2.82 and 2 at 2.84 Å) [NaS₆ octahedron, angles 78 to 103°]", "Cu": "6 S (2 at 2.53 and 4 at 2.55 Å) [CuS₆ octahedron, angles 85 to 95°]", "Ti": "6 S (4 at 2.45 and 2 at 2.46 Å) [TiS₆ octahedron, angles 84 to 93°]", "S1": "2 Ti at 2.46 Å, 1 Cu at 2.53 Å and 3 Na (1 at 2.77 and 2 at 2.82 Å)", "S2": "2 Ti at 2.45 Å, 1 Cu at 2.55 Å and 3 Na (1 at 2.79 and 2 at 2.84 Å)"}, "shortest_distances_of_other_pairs_Å": {"Na–Na": 3.51, "Ti–Ti": 3.6, "Cu–Ti": 3.6, "Na–Cu": 3.83, "Na–Ti": 3.85}, "lowest_mixture_of_other_formulas": [{"formula": "Na2TiS3", "space_group": "C2/m", "share_of_atoms": 0.5, "formation_energy_eV_per_atom": -1.505, "structure_is_by_analogy": true}, {"formula": "NaCuTiS3", "space_group": "Pnma", "share_of_atoms": 0.5, "formation_energy_eV_per_atom": -1.245, "structure_is_from": "the Materials Project"}], "energy_above_that_mixture_meV_per_atom": 57}, "notes_on_the_results": {"notes": ["With a gap as narrow as this crystal's, r²SCAN can put the wrong valley lowest, as it does in Ge.", "Through its 6 S, each Na shares edges with 6 Na, 2 Cu and 4 Ti, and corners with 2 Cu and 4 Ti. Through its 6 S, Cu shares edges with 6 Na and 6 Ti, and corners with 6 Na. Through its 6 S, Ti shares edges with 6 Na, 3 Cu and 3 Ti, and corners with 6 Na.", "No moments survive from a start with parallel spins.", "The band gap is direct, at the zone-boundary point k = (0, 1, 0). Here k is in the reciprocal axes of the conventional cell."]}, "run_times": {"relaxation_and_ground_state": ["The learned potential PET-MAD, first guess at the structure, which DFT may not use (12 atoms): 16 s on 4 vCPUs (AMD EPYC).", "r²SCAN single point, 3 runs (12 atoms): from 18 s (45 k-points, spin-polarised) to 25 s (180 k-points) on 4 vCPUs (Intel Xeon), summing to 62 s.", "r²SCAN relaxation (12 atoms, 100 k-points, 5 steps): 11 s on 16 vCPUs (Intel Xeon).", "r²SCAN single point with band energies, 2 runs (12 atoms, 108 k-points): 11 s (bands at 60 k-points) and 13 s (bands at 196 k-points) on 16 vCPUs (Intel Xeon).", "r²SCAN single point with band energies (12 atoms, 108 k-points, bands at 27 k-points): 25 s on 4 vCPUs (Intel Xeon).", "Together these used 16 vCPU-minutes."]}}